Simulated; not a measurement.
{"formula": "TaNbNiPt", "space_group": "P4mm", "property": "Bader charges", "method": {"name": "r²SCAN, with Bader's analysis of the density", "program": "our DFT code", "known_error": "In our tests on over 100 crystals, our DFT code's and VASP's mean charges of an element differed by 0.01 e in the median, and by about 0.3 e at most, in perchlorates, where our DFT code's match a calculation with all the electrons."}, "notes": ["A Bader charge is not an oxidation state: in a salt it's usually smaller, and in an alloy it also counts how the atoms share the space.", "Our own script averages the atoms' charges, and gives any maximum of the density on a bond between two like atoms of a non-metal or metalloid to those atoms.", "Electrons between the atoms, as in an electride, count as an atom's unless the density has a maximum there.", "The values leave out spin–orbit coupling."], "values": {"mean_charges_e": {"Ta": 0.9, "Nb": 0.84, "Ni": -0.49, "Pt": -1.26}, "mean_basin_volumes_Å3": {"Ta": 15.0, "Nb": 14.7, "Ni": 13.1, "Pt": 19.5}}, "structure": {"cell": {"a": 3.244, "c": 5.922}, "sites": [["Ta", "1a", 0, 0, 0], ["Nb", "1b", 0.5, 0.5, 0.3037], ["Ni", "1a", 0, 0, 0.5098], ["Pt", "1b", 0.5, 0.5, 0.7634]], "relaxed_in": "r²SCAN", "starting_structure": "a calculated one from the Alexandria database"}, "ground_state": {"method": "r²SCAN", "program": "our DFT code", "energy_above_hull_meV_per_atom": 82, "magnetic_order": "none"}, "run_times": {"this_property": ["Our DFT code, r²SCAN single point with Bader charges (4 atoms, 3,200 k-points): 28 s on 4 vCPUs (AMD EPYC)."]}}